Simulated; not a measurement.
{"material": "amorphous SiO₂/largely crystalline HfO₂ with an oxide layer of 75% Sc and 25% Mg", "family": "dipole layers between amorphous silica and largely crystalline hafnia", "design": {"dopant": "Mg", "codopant": "Sc", "share": 75}, "added_cations_1e14_per_cm2": {"Mg": 1.81, "Sc": 5.44}, "method": "Learned potentials made this structure. NEP89 quenched the two films, and PET-MAD relaxed them, and then, with every mass set to 25 u, melted the middle of the stack at 5000 K, held it at 3200 K for 4.5 ps, cooled it to 1400 K in 9 ps and then to 100 K, and relaxed it. r²SCAN at 500 eV (PAW, Γ point, dipole correction) then relaxed it for up to 12 steps, towards 0.12 eV/Å. Atoms tagged 0 stayed where the potentials put them, and those tagged 2 moved as one body. The undoped stacks' and crystalline oxides' values were calculated beforehand in the DFT code, with the same PAW files. A threshold shift is the vacuum step of a blank, which is the same stack with a layer of HfO₂, less this stack's.", "check_against_measurements": "This method missed its check: for six elements, differences between mean shifts were 0.32 V off, where 0.25 was allowed and predicting no change gives 0.44. That supports a large change's direction, and not its size. The other quantities are unchecked. Measured with Sc alone, in other stacks: −0.05 V for a whole film of its oxide, with fixed charge taken out (Adachi et al., ECS Transactions 11(4), 157, 2007).", "limits": "There is no silicon channel, gate metal or fixed charge, and the layer was put at the interface by hand. The potentials have no explicit long-range electrostatics. PET-MAD's energies favour large dipoles more than r²SCAN's do, so it probably exaggerates differences between layers. The slab's free faces can set its gap. The melt's height is fixed by an assumed volume for each oxide, which the added thickness mostly repeats.", "note": "This is one small glass. Its step scatters from glass to glass by 0.6 to 1.2 V, depending on the layer, so only the mean of many is a prediction. A state's shares are as the DFT code divides it among the atoms, and another division would give other shares.", "zero_of_the_shifts": "The blank only adds HfO₂ to HfO₂, which should shift nothing, yet its vacuum step lies 0.26 ± 0.05 V from that of the stack with no layer, for an unknown cause. So the zero of these shifts is unsure by about that much, and those from the blank were mostly more negative than the measured ones. This layer's mean shift is negative from the blank and positive from the stack with no layer, so the calculation doesn't show which way it moves a threshold.", "threshold_shift_of_all_cells_V": {"mean": -0.183, "standard_error": 0.07, "cells": 128, "mean_from_the_stack_with_no_layer": 0.082}, "r2SCAN": {"vacuum_step_hafnia_less_silica_eV": -1.195, "slab_gap_eV": 3.835, "highest_filled_state_shares": {"Si": 0.0, "O": 0.93, "Hf": 0.01, "Mg": 0.02, "Sc": 0.04}, "lowest_empty_state_shares": {"Si": 0.0, "O": 0.4, "Hf": 0.59, "Mg": 0.0, "Sc": 0.01}, "threshold_shift_V": -0.223, "largest_force_left_eV_per_angstrom": 0.172, "dopants": {"Mg": {"effective_coordination_number": 4.88, "oxygen_bond_angstrom": 2.079, "share_of_its_oxygens_on_Si": 0.4, "share_of_its_oxygens_on_Hf": 0.4}, "Sc": {"effective_coordination_number": 4.8, "oxygen_bond_angstrom": 2.072, "share_of_its_oxygens_on_Si": 0.6, "share_of_its_oxygens_on_Hf": 0.36}}, "Si_O_Si_bridges": 41, "oxygens_on_one_Si": 14, "O_O_bonds": 0}, "structure_from_the_learned_potentials": {"cell_angstrom": [10.5, 10.5, 28.0], "elements": "Si O O Si Si Si Si O O Si Si O Si O O O O O O Si O O Si O O O O Si O Si O Si O O O O O O Si O O O Si O Si O Si Si O Si O Si Si O O Si O O O O O O O Si O Si O O O O O O O O O Hf Hf Hf O O O Hf O Hf O Hf O Hf Hf Hf O O O Hf O O Hf Hf O O Hf Hf O O O Hf O O Hf O O Hf O O O O O Hf Hf O O Hf O O Hf O O Hf Hf O O O O O O O O O O O Hf O O O O O O O O Mg Sc Sc O O Sc O Mg Sc Sc Sc O O O", "tags": "0001100000110101011101100110010111110111010011111000110111100100101010101212122222122221221121121121212111221112112121221122122221112112112111221111111111111111111", "positions_angstrom": [[0.76, 0.581, 5.733], [4.452, 4.374, 7.899], [8.65, 3.185, 6.622], [4.306, 2.505, 15.65], [9.889, 4.95, 10.353], [4.683, 7.5, 6.433], [5.706, 1.906, 5.826], [0.191, 9.733, 6.44], [2.17, 0.05, 5.081], [8.631, 1.666, 6.033], [5.99, 6.969, 10.337], [4.412, 6.883, 10.058], [9.533, 9.768, 7.583], [0.004, 5.206, 13.937], [4.379, 6.017, 5.82], [0.424, 4.169, 11.333], [1.183, 1.844, 6.659], [0.208, 0.949, 11.314], [8.496, 4.922, 11.177], [7.648, 0.014, 12.48], [5.341, 3.475, 5.561], [5.589, 10.107, 9.255], [3.812, 2.444, 10.872], [3.704, 10.429, 7.336], [3.813, 7.754, 7.789], [3.852, 9.642, 11.217], [10.487, 6.465, 10.333], [9.352, 4.511, 7.226], [2.787, 3.875, 5.922], [0.824, 4.182, 12.943], [4.206, 8.718, 5.442], [7.44, 5.302, 12.331], [10.141, 10.008, 9.062], [2.478, 1.973, 11.562], [6.122, 0.297, 11.906], [4.47, 9.356, 14.095], [7.197, 1.58, 5.283], [6.214, 8.366, 11.13], [3.182, 4.398, 8.926], [6.119, 5.765, 11.429], [8.646, 0.603, 7.276], [3.646, 4.038, 10.424], [1.56, 3.396, 6.87], [2.054, 3.38, 8.415], [3.142, 7.22, 9.127], [0.696, 2.611, 13.369], [0.964, 7.585, 11.001], [1.28, 1.379, 12.465], [1.991, 8.087, 9.813], [7.62, 7.162, 7.581], [9.89, 1.242, 5.04], [4.726, 0.668, 8.366], [5.383, 9.773, 10.858], [1.783, 0.162, 13.37], [8.622, 8.436, 7.578], [9.984, 10.176, 10.668], [7.016, 6.832, 9.083], [4.07, 1.62, 9.509], [4.528, 3.557, 14.47], [9.582, 4.357, 8.822], [0.354, 4.46, 6.591], [0.055, 8.852, 11.374], [4.675, 0.869, 5.106], [4.265, 4.461, 6.275], [8.435, 10.3, 11.084], [3.661, 10.243, 5.711], [2.428, 5.808, 8.834], [8.454, 5.859, 6.997], [1.837, 7.32, 12.347], [5.608, 1.663, 7.443], [4.948, 2.664, 11.974], [6.298, 7.531, 6.694], [1.909, 10.06, 17.139], [6.619, 1.411, 22.958], [7.688, 5.048, 18.9], [5.181, 1.41, 21.432], [6.192, 1.375, 17.627], [10.437, 4.905, 21.428], [6.293, 10.158, 21.145], [9.064, 4.904, 22.896], [3.768, 6.665, 20.952], [10.431, 1.409, 21.429], [10.094, 3.172, 17.295], [5.179, 8.411, 21.438], [3.766, 10.163, 20.949], [7.766, 10.158, 22.53], [9.026, 3.149, 20.944], [3.749, 6.581, 18.875], [7.769, 6.657, 22.53], [7.77, 3.154, 22.528], [4.332, 6.48, 13.714], [2.399, 8.017, 18.406], [3.808, 8.415, 22.91], [0.909, 4.828, 17.595], [2.418, 5.048, 18.95], [9.019, 6.659, 20.945], [3.286, 9.908, 18.767], [8.861, 10.143, 18.727], [1.367, 8.41, 22.957], [10.198, 4.878, 19.319], [2.516, 6.659, 22.534], [8.767, 3.139, 18.803], [6.302, 3.158, 21.137], [10.24, 1.36, 19.226], [9.867, 10.478, 17.008], [3.493, 3.139, 18.854], [1.053, 3.157, 21.137], [6.625, 4.906, 22.958], [0.946, 1.397, 17.528], [4.655, 10.055, 17.28], [5.119, 6.627, 17.354], [2.518, 3.157, 22.531], [5.695, 1.583, 15.522], [9.806, 8.153, 15.403], [1.046, 6.659, 21.144], [4.828, 8.42, 19.31], [1.044, 10.16, 21.143], [8.97, 6.705, 18.883], [2.514, 10.16, 22.534], [9.06, 8.409, 22.9], [7.308, 10.238, 17.165], [6.048, 8.499, 17.406], [3.809, 1.41, 22.906], [3.775, 3.156, 20.948], [6.339, 4.864, 17.421], [6.294, 6.66, 21.146], [1.373, 4.907, 22.957], [10.43, 8.41, 21.43], [5.186, 4.907, 21.433], [2.142, 8.374, 15.022], [10.147, 6.511, 17.297], [10.102, 8.469, 19.283], [9.016, 10.16, 20.943], [4.946, 4.795, 19.265], [4.952, 1.545, 19.224], [6.62, 8.408, 22.96], [2.419, 1.271, 18.98], [4.692, 3.262, 17.121], [1.367, 1.413, 22.958], [7.708, 1.331, 19.078], [1.04, 8.116, 16.623], [2.038, 3.158, 17.416], [3.813, 4.908, 22.902], [9.06, 1.404, 22.903], [6.889, 8.174, 15.67], [1.861, 6.124, 16.273], [7.816, 6.51, 13.323], [7.946, 1.315, 13.384], [7.268, 3.048, 17.367], [5.94, 8.006, 13.899], [8.386, 9.531, 15.392], [8.979, 6.302, 14.932], [3.037, 1.562, 15.736], [7.672, 9.285, 13.516], [2.378, 6.426, 14.23], [2.391, 4.664, 13.1], [3.31, 10.144, 15.504], [6.199, 2.251, 13.512], [4.459, 4.718, 12.809], [2.952, 9.133, 12.9], [6.796, 4.111, 13.187], [7.636, 5.573, 16.192], [7.629, 8.215, 18.623]]}, "structure_after_r2SCAN": {"cell_angstrom": [10.5, 10.5, 28.0], "elements": "Si O O Si Si Si Si O O Si Si O Si O O O O O O Si O O Si O O O O Si O Si O Si O O O O O O Si O O O Si O Si O Si Si O Si O Si Si O O Si O O O O O O O Si O Si O O O O O O O O O Hf Hf Hf O O O Hf O Hf O Hf O Hf Hf Hf O O O Hf O O Hf Hf O O Hf Hf O O O Hf O O Hf O O Hf O O O O O Hf Hf O O Hf O O Hf O O Hf Hf O O O O O O O O O O O Hf O O O O O O O O Mg Sc Sc O O Sc O Mg Sc Sc Sc O O O", "tags": "0001100000110101011101100110010111110111010011111000110111100100101010101212122222122221221121121121212111221112112121221122122221112112112111221111111111111111111", "positions_angstrom": [[0.76, 0.581, 5.733], [4.452, 4.374, 7.899], [8.65, 3.185, 6.622], [4.335, 2.141, 15.262], [9.921, 4.875, 10.346], [4.683, 7.5, 6.433], [5.706, 1.906, 5.826], [0.191, 9.733, 6.44], [2.17, 0.05, 5.081], [8.631, 1.666, 6.033], [5.987, 6.879, 10.294], [4.4, 6.809, 10.046], [9.533, 9.768, 7.583], [0.041, 5.048, 13.929], [4.379, 6.017, 5.82], [0.52, 4.136, 11.286], [1.183, 1.844, 6.659], [0.558, 0.916, 11.106], [8.538, 4.677, 11.15], [7.816, -0.071, 12.297], [5.341, 3.475, 5.561], [5.669, 10.142, 9.214], [3.933, 2.395, 10.784], [3.704, 10.429, 7.336], [3.813, 7.754, 7.789], [3.883, 9.672, 11.04], [10.407, 6.433, 10.335], [9.352, 4.511, 7.226], [2.787, 3.875, 5.922], [0.884, 4.09, 12.907], [4.206, 8.718, 5.442], [7.478, 5.138, 12.252], [10.281, 9.968, 8.986], [2.825, 1.921, 11.803], [6.252, 0.22, 11.817], [4.562, 9.039, 13.73], [7.197, 1.58, 5.283], [6.197, 8.284, 11.087], [3.177, 4.391, 8.92], [6.177, 5.636, 11.321], [8.646, 0.603, 7.276], [3.609, 3.997, 10.422], [1.56, 3.396, 6.87], [2.054, 3.38, 8.415], [3.135, 7.202, 9.113], [0.778, 2.494, 13.279], [0.936, 7.522, 10.96], [1.466, 1.29, 12.413], [1.969, 8.062, 9.785], [7.62, 7.162, 7.581], [9.89, 1.242, 5.04], [4.726, 0.668, 8.366], [5.434, 9.732, 10.789], [1.811, -0.022, 13.254], [8.622, 8.436, 7.578], [10.167, 10.194, 10.572], [7.023, 6.796, 9.061], [3.929, 1.578, 9.417], [4.511, 3.142, 14.046], [9.582, 4.357, 8.822], [0.354, 4.46, 6.591], [0.076, 8.834, 11.342], [4.675, 0.869, 5.106], [4.265, 4.461, 6.275], [8.621, 10.504, 10.906], [3.661, 10.243, 5.711], [2.414, 5.795, 8.824], [8.454, 5.859, 6.997], [1.876, 7.175, 12.23], [5.608, 1.663, 7.443], [5.295, 2.646, 11.557], [6.298, 7.531, 6.694], [1.98, 9.778, 16.819], [6.721, 1.056, 22.411], [7.716, 4.577, 18.679], [5.283, 1.055, 20.885], [6.304, 1.057, 17.151], [10.539, 4.55, 20.881], [6.395, 9.804, 20.598], [9.166, 4.549, 22.349], [3.87, 6.31, 20.406], [10.533, 1.054, 20.882], [10.21, 2.868, 16.803], [5.281, 8.056, 20.891], [3.868, 9.808, 20.403], [7.868, 9.803, 21.983], [9.128, 2.795, 20.398], [3.689, 6.272, 18.252], [7.871, 6.303, 21.983], [7.872, 2.8, 21.981], [4.527, 6.218, 13.558], [2.447, 7.845, 18.21], [3.91, 8.06, 22.363], [1.021, 4.518, 17.164], [2.468, 4.641, 18.61], [9.121, 6.305, 20.398], [3.449, 9.669, 18.337], [8.978, 9.836, 18.224], [1.469, 8.055, 22.41], [10.257, 4.56, 18.772], [2.618, 6.305, 21.988], [8.869, 2.789, 18.295], [6.404, 2.803, 20.59], [10.337, 1.035, 18.72], [9.937, 10.346, 16.485], [3.54, 2.819, 18.359], [1.155, 2.802, 20.59], [6.727, 4.551, 22.411], [1.077, 1.138, 16.995], [4.789, 9.67, 16.794], [5.181, 6.286, 16.835], [2.62, 2.802, 21.984], [5.719, 1.225, 15.096], [9.945, 8.041, 15.148], [1.148, 6.304, 20.597], [4.932, 8.045, 18.778], [1.146, 9.806, 20.597], [8.943, 6.298, 18.257], [2.616, 9.806, 21.987], [9.162, 8.055, 22.353], [7.417, 9.927, 16.728], [6.204, 8.116, 16.954], [3.911, 1.055, 22.359], [3.877, 2.801, 20.402], [6.388, 4.548, 17.18], [6.396, 6.306, 20.6], [1.475, 4.552, 22.41], [10.532, 8.055, 20.883], [5.288, 4.552, 20.886], [2.248, 8.146, 14.829], [10.328, 6.168, 16.752], [10.224, 8.128, 18.582], [9.118, 9.805, 20.396], [5.015, 4.488, 18.738], [5.014, 1.124, 18.699], [6.722, 8.054, 22.413], [2.49, 1.042, 18.512], [4.785, 2.928, 16.681], [1.469, 1.058, 22.412], [7.788, 1.04, 18.583], [1.117, 7.904, 16.458], [2.17, 2.913, 16.843], [3.915, 4.554, 22.355], [9.162, 1.05, 22.356], [7.144, 7.925, 15.23], [2.321, 5.989, 16.31], [7.874, 6.368, 13.181], [8.072, 1.09, 13.389], [7.357, 2.789, 16.833], [6.167, 7.815, 13.497], [8.556, 9.451, 14.988], [9.044, 6.276, 14.845], [3.094, 1.172, 15.432], [7.914, 9.058, 13.1], [2.655, 6.282, 14.166], [2.445, 4.57, 13.062], [3.478, 9.77, 15.212], [6.306, 2.08, 13.231], [4.506, 4.536, 12.578], [2.961, 8.973, 12.648], [6.846, 3.989, 13.163], [7.857, 5.735, 16.468], [7.715, 7.947, 18.254]]}, "run_times": ["melt and quench of 2 cells with the learned potential PET-MAD, 64 runs (163 atoms): 2,967 to 6,470 s each on 4 vCPUs (AMD EPYC, Intel Xeon).", "r²SCAN relaxation, 128 runs (163 atoms): 99 to 826 s each on 16 vCPUs (AMD EPYC, Intel Xeon).", "HSE06 single point, 4 runs (163 atoms): 669 to 952 s each on 16 vCPUs (Intel Xeon)."]}